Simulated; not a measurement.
{"formula": "CaMg9Rh2", "space_group": "I4_1/amd", "property": "electric field gradients and quadrupole couplings", "method": {"name": "r²SCAN", "program": "dft", "known_error": "In our tests on 74 crystals, 83 quadrupole couplings of various elements lay typically 10% from the measured ones, and within 25% four times in five, though small ones can be far off."}, "notes": ["The gradients are for atoms at rest. Vzz is the tensor's principal value of largest size. A coupling is the size of eQVzz/h, for the isotope's tabulated quadrupole moment Q (Stone, IAEA, INDC(NDS)-0833, 2021). A site's number counts its element's sites in the structure's order."], "caution": "Some of these results are doubtful; see the notes after them.", "values": {"sites": {"Ca": {"Vzz_1e21_V_per_m2": -0.41, "asymmetry": 0.0, "isotope": "43Ca", "quadrupole_coupling_size_MHz": 0.403, "highest_NQR_line_MHz": 0.086}, "Mg1": {"Vzz_1e21_V_per_m2": 1.37, "asymmetry": 0.0, "Vzz_axis": "along c", "isotope": "25Mg", "quadrupole_coupling_size_MHz": 6.61, "highest_NQR_line_MHz": 1.98}, "Mg2": {"Vzz_1e21_V_per_m2": -1.08, "asymmetry": 0.98, "isotope": "25Mg", "quadrupole_coupling_size_MHz": 5.2, "highest_NQR_line_MHz": 1.38}, "Rh": {"Vzz_1e21_V_per_m2": -2.58, "asymmetry": 0.11}}}, "structure": {"origin_choice": 2, "cell": {"a": 11.591, "c": 7.571}, "sites": [["Ca", "4a", 0, 0.75, 0.125], ["Mg", "4b", 0, 0.25, 0.375], ["Mg", "32i", 0.1227, 0.0528, 0.1958], ["Rh", "8d", 0, 0, 0.5]], "relaxed_in": "r²SCAN", "starting_structure": "a calculated one from the Alexandria database"}, "ground_state": {"method": "r²SCAN", "program": "dft", "energy_above_hull_meV_per_atom": 55, "magnetic_order": "none"}, "notes_on_the_results": {"notes": ["At Ca and Rh, a coarser mesh of k-points may change the gradient by up to a quarter, or by 0.04 × 10²¹ V/m² where it is small.", "Where the asymmetry is near 1, Vzz's sign and axis say little."]}, "run_times": {"this_property": ["r²SCAN single point with electric field gradients, 2 runs (24 atoms): 9 s (360 k-points) and 17 s (180 k-points) on 16 vCPUs."]}}